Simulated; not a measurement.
{"formula": "AgMg2InTe4", "space_group": "I-42m", "property": "point defect", "of": {"defect": "Sm on Ag's site"}, "method": {"name": "r²SCAN+rVV10 supercell at one k-point, searched from several starting structures in PBEsol, corrected for its size, and set against HSE06's band edges, with the 4f electrons of Sm held in the core, as many as Sm³⁺ has", "program": "VASP 6.6.1, with our DFT code for the band edges and the permittivity, and pydefect 0.10.1 for the correction", "known_error": "This sort of defect wasn't checked systematically, but donors' levels deeper than 0.1 eV were 0.4 eV from measured ones on average, and anion vacancies' 0.6 eV; any level at which the 4f shell of Sm gains or loses an electron is missing, and so is any charge that needs one; formation energies were 0.5 eV off for Schottky and Frenkel pairs, nearly all in halides, and a like calculation of neutral oxygen vacancies was 0.8 eV off."}, "notes": ["Charges from +2 to 0 were calculated, in a supercell of 48 atoms whose images lie 12.1 Å apart. There, at one mean-value k-point, away from Γ, VASP relaxed twelve defect structures with PBEsol, and then, with r²SCAN+rVV10, the best at each charge that the defect held. A relaxation stops, often at its first step in the second functional, once it is predicted to gain under 4 meV more in the first or 8 meV in the second, and that gain is counted. One that runs out of steps may have up to 50 meV left. The size correction (after Kumagai and Oba) uses a static permittivity of 8.8 to 9.1 by axis.", "Only the nearest neighbours are listed, so longer bonds may be left out.", "The remaining notes are on the crystal's structure and ground state.", "r²SCAN+rVV10 puts Cu's and Ag's filled d levels too high, so such a compound's gap is typically 0.6 to 1.1 eV too narrow, and can close.", "With spin–orbit coupling a gap in r²SCAN+rVV10 is usually too narrow, so it needn't be nearer the real one than the gap without."], "caution": "Some of these results are doubtful; see the notes after them.", "values": {"host_band_gap_eV": 2.06, "stable_charges": [2, 1, 0], "further_charges_may_be_stable": true, "transition_levels": [{"charges": "+2/+1", "above_valence_band_eV": 1.45, "below_conduction_band_eV": 0.61}, {"charges": "+1/0", "above_valence_band_eV": 1.88, "below_conduction_band_eV": 0.18}], "formation_energy_with_fermi_level_at_valence_band_top_eV": {"+2": 0.07, "+1": 1.52, "0": 3.4}, "formation_energy_with_fermi_level_in_mid_gap_eV": 2.12, "growth_for_these_energies": {"favours_the_defect": "most", "chemical_potentials_from_elements_at_0_K_eV": {"Sm": -3.68, "Ag": 0.0}, "in_equilibrium_with": ["the phases into which the crystal would decompose, in its place", "elemental Ag", "solid MgTe from the Materials Project", "solid AgInTe₂ from the Materials Project", "solid Sm₂Te₃ from the Materials Project", "solid MgIn₂Te₄ from the Materials Project"]}, "unpaired_electrons_outside_4f_shells": {"+2": 0, "+1": 1, "0": 0}, "capture_of_a_carrier": {"charge_before": 1, "captures": "hole", "zero_phonon_line_eV": 1.45, "relaxation_energy_eV": 0.13, "mean_phonon_energy_meV": null, "huang_rhys_factor": null, "classical_barrier_to_nonradiative_capture_eV": null, "emission_peak_if_radiative_eV": 1.32, "emission_width_at_300_K_eV": 0.19}}, "structure": {"cell": {"a": 6.484, "c": 12.718}, "sites": [["Ag", "2a", 0, 0, 0], ["Mg", "4d", 0, 0.5, 0.25], ["In", "2b", 0, 0, 0.5], ["Te", "8i", 0.2496, 0.2496, 0.1259]], "relaxed_in": "r²SCAN+rVV10", "starting_structure": "a calculated one from the Alexandria database"}, "ground_state": {"method": "r²SCAN+rVV10", "program": "our DFT code", "energy_above_hull_meV_per_atom": 9, "magnetic_order": "none"}, "notes_on_the_results": {"notes": ["Aligned by the mean electrostatic potential, HSE06's valence-band top lies 0.29 eV below r²SCAN+rVV10's, and its conduction-band bottom 0.13 eV above r²SCAN+rVV10's, whose gap is 1.64 eV with the supercell's settings. These values leave out spin–orbit coupling, which narrows the ground state's gap by 0.22 eV. Unless it is said below, a deep level stays put while those edges move, so its depth changes by that edge's shift.", "At a charge of +2, it has 4 Te at 3.02 Å, where Ag had 4 Te at 2.79 Å. At a charge of +1, with one unpaired electron and 46% of the atoms' spin on one Sm, it has 4 Te at 2.99 to 3.02 Å, where Ag had 4 Te at 2.79 Å. At a charge of 0, it has 4 Te at 2.90 to 2.99 Å, where Ag had 4 Te at 2.79 Å, and lies 0.3 Å off the site.", "The competing phases have Sm only as trivalent, so a real phase with another valence could raise the defect's least cost. These energies put the crystal 9 meV per atom above its competing phases of other formulas, which is within the functional's error, so it is taken as level with them, which narrows the chemical potentials' range or fixes them.", "At a charge of +1 the defect can capture a hole from the valence-band top, which frees 1.45 eV. The atoms then move, by 3.2 amu^½ Å in mass-weighted distance, and give 0.13 eV to phonons, so the emission peaks at 1.32 eV. Of that relaxation, 0.06 eV is the correction for the cell's size, mostly for the ions' polarisation beyond it. The motion and its forces are only those within the cell. They relax too little within the cell for the phonons' energy to be told from noise, but by a classical estimate the band is 0.19 eV wide at half its height at 300 K. As it came, that energy is 18 meV, for a Huang–Rhys factor of 7.1, which is only for information. The two states' parabolas cross 3.4 eV up, which is the classical barrier to capture without light. Any error in HSE06's gap passes into these energies. This isn't the light of a transition within Sm's own d or f shells, which wasn't calculated. With so little relaxation the barrier can't be told from noise either. In our tests in GaN, this method's emission peaks were 0.15 to 0.9 eV too low.", "The 4f electrons of Sm are held in the core, so any band edge, level or trapping that they would bring is left out. No run was made at a negative charge, since the search stops where PBEsol shows no level of the defect's own for more electrons, so such a state isn't ruled out."]}, "run_times": {"this_property": ["Our DFT code, r²SCAN single point, 2 runs (8 atoms): 8 s (32 k-points) and 9 s (147 k-points) on 4 vCPUs.", "Our DFT code, r²SCAN single point with band energies, 3 runs (8 atoms): from 5 s (32 k-points, bands at 3 k-points) to 9 s (32 k-points, bands at 39 k-points) on 4 vCPUs, summing to 22 s.", "Our DFT code, HSE06 single point with band energies (8 atoms, 32 k-points, bands at 1 k-point): 38 s on 16 vCPUs (AMD EPYC).", "Our DFT code, r²SCAN DFPT Γ-point phonons, permittivity and Born charges with their ground state (8 atoms, 75 k-points, 7×7×7 k-mesh for the density and further k-points of its own for the field's response): 67 s on 16 vCPUs (AMD EPYC).", "pydefect, finite-size charge corrections, 13 runs: 2 to 4 s each on 4 vCPUs (AMD EPYC), summing to 30 s.", "Its runs, timed or not, include those on the perfect crystal, and any on an element, but not those behind its hull of competing phases."]}}